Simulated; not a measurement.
{"material": "KTaO₃/CaSnO₃ on KNbO₃(001)", "family": "junctions of perovskite oxides", "design": {"substrate": "KNbO3", "face": "001", "first": "KTaO3", "second": "CaSnO3"}, "junction": "KTaO₃/CaSnO₃ on KNbO₃(001)", "structure": "perovskite", "substrate": "KNbO₃", "face": "(001)", "method": {"program": "dft", "version": "0.2.0 for most permittivities and relaxations of superlattices", "settings": "PAW at 520 eV. Each layer is relaxed in r²SCAN as a strained bulk crystal. Its band edges are those of a dielectric-dependent hybrid, which is PBE0 with its share of exact exchange set once to the inverse of the layer's electronic permittivity in r²SCAN. r²SCAN adds the shifts from a finer k-mesh and from spin–orbit coupling. The potentials at the atoms of an r²SCAN superlattice line up the two layers, whose middles are held while the interfaces relax, and the barriers are the mean of its two interfaces'."}, "check_against_measurements": {"summary": "The barrier for holes was compared with five measured junctions (Schafranek et al., 2011; Treske et al., 2015; Baniecki et al., 2017; Kim et al., 2019; Hoffmann et al., 2026), which are too few for a verdict. Two of the five are photoemission values that their authors think 0.3 and 0.4 eV too small, and two more junctions were left out since laboratories disagree. Its mean error was 0.58 eV in a value, more than the measured values' mean size of 0.34 eV, and 0.43 eV in a change between two junctions, which beats predicting no change (0.73 eV) only through one of the five. Two barriers calculated as 1.1 eV were measured as 0.16 and 0.30 eV, and one calculated as −0.54 eV as 0.15 eV. HSE06, which hadn't been chosen beforehand, did better on the same five, with 0.37 eV in a value and 0.16 eV in a change. The barrier for electrons did worse than predicting no change, with a mean error of 1.2 eV on six junctions, whose values were derived from valence offsets and gaps, or from tunnelling fits that their authors call underestimates (Kim et al., 2017 and 2019; Cho et al., 2021). Alloys and the gaps are unchecked.", "properties": {"barrier for holes": {"bar": "missed, with too few cases, an error in a change of 0.43 eV, against a bar of 0.35 and 0.73 for predicting no change, and an error in a value of 0.58 eV, against a bar of 0.17", "least_change_taken_as_resolved": "0.75 eV"}}, "failed": {"barrier for electrons": "an error in a change of 0.83 eV, against a bar of 0.13 and 0.27 for predicting no change"}}, "warnings": "An alloy is one small ordered cell, the interfaces are undoped, and the atoms don't vibrate. Whether a layer could be grown, or would relax its strain, separate or take another structure, is untested. Each bulk layer keeps a centre of inversion, so a ferroelectric is calculated unpolarised. The superlattice's free planes can polarise. In five junctions with a titanate, barring their moves in the plane changed the r²SCAN line-up by up to 0.05 eV. Relaxed in the DFT code's r²SCAN, eleven alloys' lattice constants lay from 0.1% below to 0.8% above the interpolated ones, so an alloy's strains can be out by that much. Two B cations in equal amounts are in rock-salt order, whose gap may be far from a random alloy's. The layers share an AO plane at one interface and a BO₂ plane at the other, and the barriers are the mean of the two. Those planes leave no charge even where the cations' valences differ, so any electron gas is left out.", "definitions": "The barrier for electrons is the second layer's conduction edge less the first's, and that for holes is the first's valence edge less the second's. Of the four methods, the last is the result, and the only one that the check against measurements speaks of. The substrate only sets the lattice in the plane. Strain is positive under tension, against a lattice that in an alloy is interpolated linearly between calculated ones.", "barriers_from_the_first_layer_into_the_second_eV": {"r²SCAN": {"electrons": 0.282, "holes": 0.258}, "HSE06": {"electrons": 0.159, "holes": 0.321}, "dielectric-dependent hybrid": {"electrons": 0.269, "holes": 0.619}, "that hybrid with spin–orbit coupling": {"electrons": 0.418, "holes": 0.619}}, "calculated_alignment": "straddling (type I)", "layers": [{"material": "KTaO₃", "is_an_ordered_model_of_an_alloy": false, "strains_along_the_cell_vectors_in_the_plane_percent": [0.16, 0.16], "principal_strains_in_the_plane_percent": [0.16, 0.16], "strain_along_the_growth_percent": -0.05, "mean_bonds_A": {"Ta–O": 1.997}, "mean_B_O_B_angles_degrees": {"in the plane": 180.0, "across the plane": 180.0}, "electronic_permittivity_r2scan": 4.91, "share_of_exact_exchange": 0.203, "orbitals_of_the_edges_r2scan": {"valence": {"O 2p": 1.0}, "conduction": {"Ta 5d": 1.0}}, "gap_eV": {"r²SCAN": 2.615, "HSE06": 3.567, "dielectric-dependent hybrid": 3.901, "that hybrid with spin–orbit coupling": 3.755}, "structure_before_relaxing_A": {"symbols": ["O", "O", "O", "O", "O", "O", "O", "O", "O", "O", "O", "O", "Ta", "Ta", "Ta", "Ta", "K", "K", "K", "K"], "cell": [[5.652, 0.0, 0.0], [0.0, 5.652, 0.0], [0.0, 0.0, 7.972373]], "positions": [[1.2717, 1.5543, -0.19932], [4.0977, 1.2717, 0.19932], [1.5543, 4.3803, -0.19932], [4.3803, 4.0977, 0.19932], [0.282586, 0.0, 1.993093], [2.543414, 2.826, 1.993093], [1.2717, 1.5543, 4.185506], [4.0977, 1.2717, 3.786867], [1.5543, 4.3803, 4.185506], [4.3803, 4.0977, 3.786867], [-0.282586, 0.0, 5.97928], [3.108586, 2.826, 5.97928], [0.0, 0.0, 0.0], [2.826, 2.826, 0.0], [0.0, 0.0, 3.986187], [2.826, 2.826, 3.986187], [2.826, 0.0, 1.993093], [0.0, 2.826, 1.993093], [2.826, 0.0, 5.97928], [0.0, 2.826, 5.97928]]}, "structure_after_relaxing_A": {"symbols": ["O", "O", "O", "O", "O", "O", "O", "O", "O", "O", "O", "O", "Ta", "Ta", "Ta", "Ta", "K", "K", "K", "K"], "cell": [[5.652, 0.0, 0.0], [0.0, 5.652, 0.0], [0.0, 0.0, 7.975769]], "positions": [[1.413001, 1.413006, 7.975738], [4.239001, 1.412994, 3.1e-05], [1.412999, 4.239006, 7.975738], [4.238999, 4.238994, 3.1e-05], [3.1e-05, -2.7e-05, 1.993942], [2.825969, 2.825973, 1.993942], [1.413001, 1.413006, 3.987915], [4.239001, 1.412994, 3.987854], [1.412999, 4.239006, 3.987915], [4.238999, 4.238994, 3.987854], [5.651969, 2.7e-05, 5.981826], [2.826031, 2.826027, 5.981826], [0.0, -0.0, 0.0], [2.826, 2.826, 0.0], [0.0, -0.0, 3.987884], [2.826, 2.826, 3.987884], [2.826033, -1.8e-05, 1.993942], [-3.3e-05, 2.825982, 1.993942], [2.825967, 1.8e-05, 5.981826], [3.3e-05, 2.826018, 5.981826]]}}, {"material": "CaSnO₃", "is_an_ordered_model_of_an_alloy": false, "strains_along_the_cell_vectors_in_the_plane_percent": [1.05, 1.05], "principal_strains_in_the_plane_percent": [1.05, 1.05], "strain_along_the_growth_percent": -0.8, "mean_bonds_A": {"Sn–O": 2.071}, "mean_B_O_B_angles_degrees": {"in the plane": 148.2, "across the plane": 144.7}, "electronic_permittivity_r2scan": 3.96, "share_of_exact_exchange": 0.252, "orbitals_of_the_edges_r2scan": {"valence": {"O 2p": 0.99, "Sn 4d": 0.007}, "conduction": {"O 2s": 0.239, "O 2p": 0.234, "Sn 5s": 0.383, "Ca 3s": 0.007, "Ca 4s": 0.137}}, "gap_eV": {"r²SCAN": 3.155, "HSE06": 4.047, "dielectric-dependent hybrid": 4.789, "that hybrid with spin–orbit coupling": 4.792}, "structure_before_relaxing_A": {"symbols": ["O", "O", "O", "O", "O", "O", "O", "O", "O", "O", "O", "O", "Sn", "Sn", "Sn", "Sn", "Ca", "Ca", "Ca", "Ca"], "cell": [[5.652, 0.0, 0.0], [0.0, 5.652, 0.0], [0.0, 0.0, 7.85936]], "positions": [[1.2717, 1.5543, -0.196501], [4.0977, 1.2717, 0.196501], [1.5543, 4.3803, -0.196501], [4.3803, 4.0977, 0.196501], [0.282575, 0.0, 1.96484], [2.543425, 2.826, 1.96484], [1.2717, 1.5543, 4.126181], [4.0977, 1.2717, 3.733179], [1.5543, 4.3803, 4.126181], [4.3803, 4.0977, 3.733179], [-0.282575, 0.0, 5.89452], [3.108575, 2.826, 5.89452], [0.0, 0.0, 0.0], [2.826, 2.826, 0.0], [0.0, 0.0, 3.92968], [2.826, 2.826, 3.92968], [2.826, 0.0, 1.96484], [0.0, 2.826, 1.96484], [2.826, 0.0, 5.89452], [0.0, 2.826, 5.89452]]}, "structure_after_relaxing_A": {"symbols": ["O", "O", "O", "O", "O", "O", "O", "O", "O", "O", "O", "O", "Sn", "Sn", "Sn", "Sn", "Ca", "Ca", "Ca", "Ca"], "cell": [[5.652, 0.0, 0.0], [0.0, 5.652, 0.0], [0.0, 0.0, 7.84548]], "positions": [[1.136622, 1.680415, 7.425896], [3.962622, 1.145585, 0.419583], [1.689378, 4.506415, 7.425896], [4.515378, 3.971585, 0.419583], [0.58528, 0.217076, 1.96137], [2.24072, 3.043076, 1.96137], [1.136622, 1.680415, 4.342323], [3.962622, 1.145585, 3.503156], [1.689378, 4.506415, 4.342323], [4.515378, 3.971585, 3.503156], [5.06672, -0.217076, 5.88411], [3.41128, 2.608924, 5.88411], [-0.0, 0.0, -0.0], [2.826, 2.826, -0.0], [0.0, -0.0, 3.92274], [2.826, 2.826, 3.92274], [2.88889, -0.271544, 1.96137], [-0.06289, 2.554456, 1.96137], [2.76311, 0.271544, 5.88411], [0.06289, 3.097544, 5.88411]]}}], "superlattice": {"thicknesses_A": {"CaSnO₃": 21.6, "KTaO₃": 25.9}, "atoms_held": [1, 3, 6, 8, 11, 14, 17, 20, 23, 26, 29, 31, 34, 36, 39, 42, 45, 48, 51, 53, 56, 59, 63, 66, 70, 73, 76, 79, 82, 85, 89, 92, 95, 98, 102, 105, 108, 111, 115, 118], "structure_before_relaxing_A": {"symbols": ["O", "O", "O", "O", "O", "O", "O", "O", "O", "O", "O", "O", "O", "O", "O", "O", "O", "O", "O", "O", "O", "O", "O", "O", "O", "O", "O", "O", "O", "O", "O", "O", "O", "Sn", "Sn", "Sn", "Sn", "Sn", "Sn", "Sn", "Sn", "Sn", "Sn", "Sn", "Ca", "Ca", "Ca", "Ca", "Ca", "Ca", "Ca", "Ca", "Ca", "Ca", "Ca", "O", "O", "O", "O", "O", "O", "O", "O", "O", "O", "O", "O", "O", "O", "O", "O", "O", "O", "O", "O", "O", "O", "O", "O", "O", "O", "O", "O", "O", "O", "O", "O", "O", "O", "O", "O", "O", "O", "O", "Ta", "Ta", "Ta", "Ta", "Ta", "Ta", "Ta", "Ta", "Ta", "Ta", "Ta", "Ta", "Ta", "K", "K", "K", "K", "K", "K", "K", "K", "K", "K", "K", "K", "K"], "cell": [[5.652, 0.0, 0.0], [0.0, 5.652, 0.0], [0.0, 0.0, 47.496319]], "positions": [[1.136622, 1.680415, 47.076735], [1.136622, 1.680415, 7.425896], [1.136622, 1.680415, 15.271376], [3.962622, 1.145585, 8.265063], [3.962622, 1.145585, 16.110543], [1.689378, 4.506415, 47.076735], [1.689378, 4.506415, 7.425896], [1.689378, 4.506415, 15.271376], [4.515378, 3.971585, 8.265063], [4.515378, 3.971585, 16.110543], [0.58528, 0.217076, 1.96137], [0.58528, 0.217076, 9.80685], [0.58528, 0.217076, 17.65233], [2.24072, 3.043076, 1.96137], [2.24072, 3.043076, 9.80685], [2.24072, 3.043076, 17.65233], [1.136622, 1.680415, 4.342323], [1.136622, 1.680415, 12.187803], [1.136622, 1.680415, 20.033283], [3.962622, 1.145585, 3.503156], [3.962622, 1.145585, 11.348636], [3.962622, 1.145585, 19.194116], [1.689378, 4.506415, 4.342323], [1.689378, 4.506415, 12.187803], [1.689378, 4.506415, 20.033283], [4.515378, 3.971585, 3.503156], [4.515378, 3.971585, 11.348636], [4.515378, 3.971585, 19.194116], [5.06672, 5.434924, 5.88411], [5.06672, 5.434924, 13.72959], [3.41128, 2.608924, 5.88411], [3.41128, 2.608924, 13.72959], [3.41128, 2.608924, 21.57507], [-0.0, -0.0, 0.0], [-0.0, -0.0, 7.84548], [-0.0, -0.0, 15.69096], [2.826, 2.826, 7.84548], [2.826, 2.826, 15.69096], [-0.0, -0.0, 3.92274], [-0.0, -0.0, 11.76822], [-0.0, -0.0, 19.6137], [2.826, 2.826, 3.92274], [2.826, 2.826, 11.76822], [2.826, 2.826, 19.6137], [2.88889, 5.380456, 1.96137], [2.88889, 5.380456, 9.80685], [2.88889, 5.380456, 17.65233], [5.58911, 2.554456, 1.96137], [5.58911, 2.554456, 9.80685], [5.58911, 2.554456, 17.65233], [2.76311, 0.271544, 5.88411], [2.76311, 0.271544, 13.72959], [0.06289, 3.097544, 5.88411], [0.06289, 3.097544, 13.72959], [0.06289, 3.097544, 21.57507], [1.413001, 1.413006, 23.568982], [1.413001, 1.413006, 31.54475], [1.413001, 1.413006, 39.52052], [4.239001, 1.412994, 23.569044], [4.239001, 1.412994, 31.544812], [4.239001, 1.412994, 39.520582], [4.239001, 1.412994, 3.1e-05], [1.412999, 4.239006, 23.568982], [1.412999, 4.239006, 31.54475], [1.412999, 4.239006, 39.52052], [4.238999, 4.238994, 23.569044], [4.238999, 4.238994, 31.544812], [4.238999, 4.238994, 39.520582], [4.238999, 4.238994, 3.1e-05], [3.1e-05, 5.651973, 25.562954], [3.1e-05, 5.651973, 33.538724], [3.1e-05, 5.651973, 41.514492], [2.825969, 2.825973, 25.562954], [2.825969, 2.825973, 33.538724], [2.825969, 2.825973, 41.514492], [1.413001, 1.413006, 27.556927], [1.413001, 1.413006, 35.532696], [1.413001, 1.413006, 43.508466], [4.239001, 1.412994, 27.556866], [4.239001, 1.412994, 35.532636], [4.239001, 1.412994, 43.508404], [1.412999, 4.239006, 27.556927], [1.412999, 4.239006, 35.532696], [1.412999, 4.239006, 43.508466], [4.238999, 4.238994, 27.556866], [4.238999, 4.238994, 35.532636], [4.238999, 4.238994, 43.508404], [5.651969, 2.7e-05, 21.57507], [5.651969, 2.7e-05, 29.550838], [5.651969, 2.7e-05, 37.526608], [5.651969, 2.7e-05, 45.502376], [2.826031, 2.826027, 29.550838], [2.826031, 2.826027, 37.526608], [2.826031, 2.826027, 45.502376], [-0.0, -0.0, 23.569012], [-0.0, -0.0, 31.544781], [-0.0, -0.0, 39.52055], [2.826, 2.826, 23.569012], [2.826, 2.826, 31.544781], [2.826, 2.826, 39.52055], [2.826, 2.826, 0.0], [-0.0, -0.0, 27.556896], [-0.0, -0.0, 35.532666], [-0.0, -0.0, 43.508434], [2.826, 2.826, 27.556896], [2.826, 2.826, 35.532666], [2.826, 2.826, 43.508434], [2.826033, 5.651982, 25.562954], [2.826033, 5.651982, 33.538724], [2.826033, 5.651982, 41.514492], [5.651967, 2.825982, 25.562954], [5.651967, 2.825982, 33.538724], [5.651967, 2.825982, 41.514492], [2.825967, 1.8e-05, 21.57507], [2.825967, 1.8e-05, 29.550838], [2.825967, 1.8e-05, 37.526608], [2.825967, 1.8e-05, 45.502376], [3.3e-05, 2.826018, 29.550838], [3.3e-05, 2.826018, 37.526608], [3.3e-05, 2.826018, 45.502376]]}, "structure_after_relaxing_A": {"symbols": ["O", "O", "O", "O", "O", "O", "O", "O", "O", "O", "O", "O", "O", "O", "O", "O", "O", "O", "O", "O", "O", "O", "O", "O", "O", "O", "O", "O", "O", "O", "O", "O", "O", "Sn", "Sn", "Sn", "Sn", "Sn", "Sn", "Sn", "Sn", "Sn", "Sn", "Sn", "Ca", "Ca", "Ca", "Ca", "Ca", "Ca", "Ca", "Ca", "Ca", "Ca", "Ca", "O", "O", "O", "O", "O", "O", "O", "O", "O", "O", "O", "O", "O", "O", "O", "O", "O", "O", "O", "O", "O", "O", "O", "O", "O", "O", "O", "O", "O", "O", "O", "O", "O", "O", "O", "O", "O", "O", "O", "Ta", "Ta", "Ta", "Ta", "Ta", "Ta", "Ta", "Ta", "Ta", "Ta", "Ta", "Ta", "Ta", "K", "K", "K", "K", "K", "K", "K", "K", "K", "K", "K", "K", "K"], "cell": [[5.652, 0.0, 0.0], [0.0, 5.652, 0.0], [0.0, 0.0, 47.496319]], "positions": [[1.273567, 1.618482, 47.380949], [1.136622, 1.680415, 7.425896], [1.136232, 1.676481, 15.246447], [3.962622, 1.145585, 8.265063], [3.946497, 1.139152, 16.102628], [1.631351, 4.402446, 47.386496], [1.689378, 4.506415, 7.425896], [1.682625, 4.508317, 15.274231], [4.515378, 3.971585, 8.265063], [4.504578, 3.981915, 16.13691], [0.51076, 0.183733, 1.983167], [0.58528, 0.217076, 9.80685], [0.559328, 0.236435, 17.63875], [2.356469, 2.970152, 1.962564], [2.24072, 3.043076, 9.80685], [2.245759, 3.01956, 17.629192], [1.132588, 1.683012, 4.330737], [1.136622, 1.680415, 12.187803], [1.028042, 1.738898, 19.969036], [3.939862, 1.120908, 3.512921], [3.962622, 1.145585, 11.348636], [3.960114, 1.183024, 19.20731], [1.695818, 4.506526, 4.319832], [1.689378, 4.506415, 12.187803], [1.536222, 4.403989, 19.903806], [4.533853, 3.946789, 3.508262], [4.515378, 3.971585, 11.348636], [4.435374, 4.003232, 19.3202], [5.06295, 5.42762, 5.888785], [5.06672, 5.434924, 13.72959], [3.417429, 2.602841, 5.891158], [3.41128, 2.608924, 13.72959], [3.189971, 2.808098, 21.642854], [0.005042, -0.018829, 0.001298], [0.0, 0.0, 7.84548], [-0.009875, 0.011792, 15.685884], [2.826, 2.826, 7.84548], [2.821784, 2.823482, 15.683573], [-0.017563, -0.000852, 3.935244], [0.0, 0.0, 11.76822], [-0.011234, 0.018018, 19.593557], [2.842003, 2.823615, 3.93934], [2.826, 2.826, 11.76822], [2.751901, 2.798072, 19.603891], [2.843223, 5.418819, 1.928022], [2.88889, 5.380456, 9.80685], [2.862709, 5.376371, 17.649836], [5.621511, 2.586818, 1.928832], [5.58911, 2.554456, 9.80685], [5.574097, 2.594695, 17.709067], [2.757412, 0.268361, 5.879642], [2.76311, 0.271544, 13.72959], [0.068019, 3.094766, 5.882884], [0.06289, 3.097544, 13.72959], [-0.014326, 3.116066, 21.510963], [1.376795, 1.443966, 23.449957], [1.413001, 1.413006, 31.54475], [1.413221, 1.41879, 39.511054], [4.235566, 1.401228, 23.686067], [4.239001, 1.412994, 31.544812], [4.238037, 1.419022, 39.52392], [4.06526, 1.310702, 0.328663], [1.389449, 4.190265, 23.434499], [1.412999, 4.239006, 31.54475], [1.413821, 4.243211, 39.51122], [4.2565, 4.216864, 23.691892], [4.238999, 4.238994, 31.544812], [4.237416, 4.243052, 39.524017], [4.363776, 4.0658, 0.339348], [0.083814, 5.64437, 25.572461], [3.1e-05, 5.651973, 33.538724], [0.020608, 5.658981, 41.508511], [2.76688, 2.823601, 25.568824], [2.825969, 2.825973, 33.538724], [2.801864, 2.832767, 41.509795], [1.42031, 1.416151, 27.583738], [1.413001, 1.413006, 35.532696], [1.414686, 1.427326, 43.53636], [4.247638, 1.416681, 27.537006], [4.239001, 1.412994, 35.532636], [4.23726, 1.43053, 43.456537], [1.421432, 4.242322, 27.585128], [1.412999, 4.239006, 35.532696], [1.415589, 4.245857, 43.535205], [4.244667, 4.244014, 27.539255], [4.238999, 4.238994, 35.532636], [4.231209, 4.248745, 43.455156], [5.414941, -0.114835, 21.664449], [5.645779, 0.000883, 29.551929], [5.651969, 2.7e-05, 37.526608], [5.53086, 0.002327, 45.461887], [2.840837, 2.826099, 29.551488], [2.826031, 2.826027, 37.526608], [2.950913, 2.828965, 45.513425], [-0.01597, 0.092544, 23.577135], [0.0, 0.0, 31.544781], [0.001827, 0.00386, 39.527377], [2.85353, 2.902716, 23.569359], [2.826, 2.826, 31.544781], [2.824792, 2.829834, 39.513438], [2.765318, 2.817191, -0.018032], [0.008453, 0.001978, 27.563344], [0.0, 0.0, 35.532666], [-0.003594, 0.027573, 43.520561], [2.825483, 2.828103, 27.560975], [2.826, 2.826, 35.532666], [2.838366, 2.853074, 43.486351], [2.828535, 5.670299, 25.587708], [2.826033, 5.651982, 33.538724], [2.824192, 5.664062, 41.506103], [5.663803, 2.849352, 25.591109], [5.651967, 2.825982, 33.538724], [5.655618, 2.837898, 41.506278], [2.809381, 0.094143, 21.602093], [2.830667, 0.000805, 29.557045], [2.825967, 1.8e-05, 37.526608], [2.822739, 0.038314, 45.458238], [0.001024, 2.826746, 29.556727], [3.3e-05, 2.826018, 37.526608], [-0.005943, 2.866881, 45.462286]]}}, "run_times": ["r²SCAN relaxation of a strained layer in the DFT code, 4 runs (20 atoms): 18 to 72 s each on 16 vCPUs (AMD EPYC).", "r²SCAN bands and permittivity of a strained layer in the DFT code, 2 runs (20 atoms): 48 to 56 s each on 16 vCPUs (AMD EPYC).", "r²SCAN, HSE06, dielectric-dependent hybrid and spin–orbit levels of a strained layer in the DFT code, 2 runs (20 atoms): 62 to 200 s each on 16 vCPUs (AMD EPYC, Intel Xeon).", "r²SCAN relaxation of the superlattice (120 atoms): 225 s on 16 vCPUs (Intel Xeon)."]}